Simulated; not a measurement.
{"material": "amorphous SiO₂/largely crystalline HfO₂ with an oxide layer of 75% Th and 25% Al", "family": "dipole layers between amorphous silica and largely crystalline hafnia", "design": {"dopant": "Th", "codopant": "Al", "share": 25}, "added_cations_1e14_per_cm2": {"Al": 1.81, "Th": 5.44}, "method": "Learned potentials made this structure. NEP89 quenched the two films, and PET-MAD relaxed them, and then, with every mass set to 25 u, melted the middle of the stack at 5000 K, held it at 3200 K for 4.5 ps, cooled it to 1400 K in 9 ps and then to 100 K, and relaxed it. r²SCAN at 500 eV (PAW, Γ point, dipole correction) then relaxed it for up to 12 steps, towards 0.12 eV/Å. Atoms tagged 0 stayed where the potentials put them, and those tagged 2 moved as one body. The undoped stacks' and crystalline oxides' values were calculated beforehand in the DFT code, with the same PAW files. A threshold shift is the vacuum step of a blank, which is the same stack with a layer of HfO₂, less this stack's.", "check_against_measurements": "This method missed its check: for six elements, differences between mean shifts were 0.32 V off, where 0.25 was allowed and predicting no change gives 0.44. That supports a large change's direction, and not its size. The other quantities are unchecked. Measured with Al alone, in other stacks: +40 mV for each 10¹⁴/cm² (Suarez-Segovia et al., IEEE Electron Device Letters), and +0.12 V for 0.56 nm of its oxide (Zheng et al., IEEE Transactions on Electron Devices, 2022). No measured shift was compared for Th.", "limits": "There is no silicon channel, gate metal or fixed charge, and the layer was put at the interface by hand. The potentials have no explicit long-range electrostatics. PET-MAD's energies favour large dipoles more than r²SCAN's do, so it probably exaggerates differences between layers. The slab's free faces can set its gap. The melt's height is fixed by an assumed volume for each oxide, which the added thickness mostly repeats.", "note": "This is one small glass. Its step scatters from glass to glass by 0.6 to 1.2 V, depending on the layer, so only the mean of many is a prediction. A state's shares are as the DFT code divides it among the atoms, and another division would give other shares.", "zero_of_the_shifts": "The blank only adds HfO₂ to HfO₂, which should shift nothing, yet its vacuum step lies 0.26 ± 0.05 V from that of the stack with no layer, for an unknown cause. So the zero of these shifts is unsure by about that much, and those from the blank were mostly more negative than the measured ones. This layer's mean shift is negative from the blank and positive from the stack with no layer, so the calculation doesn't show which way it moves a threshold.", "threshold_shift_of_all_cells_V": {"mean": -0.252, "standard_error": 0.064, "cells": 127, "mean_from_the_stack_with_no_layer": 0.019}, "r2SCAN": {"vacuum_step_hafnia_less_silica_eV": -0.797, "slab_gap_eV": 4.396, "highest_filled_state_shares": {"O": 0.92, "Si": 0.0, "Hf": 0.04, "Al": 0.0, "Th": 0.04}, "lowest_empty_state_shares": {"O": 0.39, "Si": 0.0, "Hf": 0.6, "Al": 0.0, "Th": 0.01}, "threshold_shift_V": -0.62, "largest_force_left_eV_per_angstrom": 0.059, "dopants": {"Al": {"effective_coordination_number": 3.93, "oxygen_bond_angstrom": 1.768, "share_of_its_oxygens_on_Si": 0.75, "share_of_its_oxygens_on_Hf": 0.25}, "Th": {"effective_coordination_number": 5.19, "oxygen_bond_angstrom": 2.323, "share_of_its_oxygens_on_Si": 0.52, "share_of_its_oxygens_on_Hf": 0.41}}, "Si_O_Si_bridges": 40, "oxygens_on_one_Si": 16, "O_O_bonds": 0}, "structure_from_the_learned_potentials": {"cell_angstrom": [10.5, 10.5, 30.0], "elements": "O O O O O O Si O O O O O Si Si O O Si O O Si O O Si Si O O O Si O Si Si O O O O O Si O O O Si O O Si Si Si O Si Si Si Si Si O O Si Si O O O O O Si O O Si O O O O O O O Hf O Hf Hf O Hf Hf Hf O Hf O O O O O O O Hf Hf O Hf Hf O O O O Hf O O O Hf O O O O Hf O O O O O Hf O O O Hf Hf Hf O Hf O O O Hf Hf O O O O O O O O O O Hf Hf O O O Hf O O O Al O Th Th Th Th O O Th O O O O O O Th O Al O O O", "tags": "11011101000011110100001111110101011001101010001011111001111110011000000121112121222212212121211121221121211211122111211112222122112212222121112211111111111111111111111", "positions_angstrom": [[4.811, 1.627, 15.799], [1.304, 0.471, 12.615], [5.738, 10.232, 6.515], [7.619, 9.372, 18.593], [2.692, 4.432, 13.329], [4.993, 1.834, 13.259], [6.43, 6.566, 7.743], [3.75, 6.953, 13.056], [1.25, 0.537, 7.628], [0.655, 1.933, 5.507], [3.642, 8.702, 6.953], [6.142, 5.999, 9.265], [5.488, 2.542, 14.649], [4.965, 6.533, 10.227], [10.049, 1.368, 9.323], [5.728, 3.165, 10.979], [0.728, 7.141, 8.144], [2.278, 1.933, 9.624], [9.621, 7.134, 5.597], [8.644, 1.46, 8.482], [10.139, 5.967, 7.901], [3.02, 0.403, 5.835], [3.125, 5.649, 12.304], [7.333, 2.838, 10.832], [8.517, 5.066, 13.894], [4.341, 0.815, 10.927], [9.656, 6.297, 11.721], [1.68, 9.4, 15.908], [0.461, 9.756, 5.402], [5.324, 7.438, 12.904], [0.999, 1.764, 8.664], [4.178, 5.385, 11.075], [2.16, 6.698, 7.491], [0.73, 7.353, 9.729], [8.272, 3.935, 11.493], [4.944, 6.432, 7.028], [1.363, 0.512, 6.011], [7.729, 2.5, 9.326], [9.798, 9.913, 11.304], [7.773, 0.113, 8.256], [3.197, 0.583, 9.792], [8.379, 9.39, 6.085], [8.999, 8.544, 14.15], [7.14, 9.61, 7.142], [4.124, 10.233, 6.892], [3.674, 7.267, 7.664], [7.03, 1.316, 11.632], [10.28, 2.947, 6.492], [0.593, 6.972, 11.284], [9.211, 4.871, 12.476], [0.935, 9.845, 11.537], [8.168, 1.382, 15.007], [8.38, 4.329, 17.413], [0.056, 8.493, 7.548], [9.87, 8.713, 6.096], [5.378, 1.744, 11.707], [1.034, 8.305, 12.09], [1.729, 5.894, 11.575], [5.196, 9.836, 17.551], [2.987, 9.204, 14.994], [9.206, 1.151, 13.743], [9.252, 5.818, 6.545], [8.962, 2.128, 7.03], [5.687, 7.504, 11.303], [1.15, 4.079, 13.815], [9.746, 4.379, 5.901], [3.961, 7.389, 9.259], [6.796, 8.162, 7.806], [7.65, 5.815, 6.95], [4.055, 0.388, 8.386], [0.745, 3.134, 7.808], [2.084, 9.995, 10.316], [5.222, 6.733, 23.068], [8.557, 4.242, 20.32], [5.287, 0.497, 19.102], [8.839, 5.693, 18.886], [5.221, 2.849, 24.541], [7.088, 8.229, 20.386], [3.472, 4.145, 24.171], [1.537, 0.434, 18.911], [1.722, 2.85, 24.543], [6.973, 9.396, 24.169], [10.472, 0.366, 22.783], [6.972, 2.895, 22.587], [7.066, 1.625, 19.039], [5.224, 8.101, 24.539], [5.222, 0.042, 24.593], [4.242, 2.266, 18.66], [3.47, 2.894, 22.586], [1.728, 5.788, 19.31], [3.472, 9.396, 24.169], [8.732, 9.533, 20.878], [6.97, 4.145, 24.171], [0.015, 3.133, 20.507], [5.468, 9.489, 20.475], [10.281, 9.748, 18.697], [3.472, 0.367, 22.779], [8.762, 1.768, 21.011], [8.72, 6.732, 23.069], [10.475, 8.146, 22.582], [1.535, 9.523, 20.538], [0.095, 4.435, 18.908], [10.472, 9.393, 24.17], [1.758, 1.819, 20.701], [3.473, 5.618, 22.782], [7.008, 6.665, 18.929], [5.192, 1.789, 20.986], [1.722, 6.731, 23.067], [7.318, 10.492, 14.983], [1.733, 4.314, 20.771], [1.695, 5.395, 17.187], [8.722, 8.1, 24.54], [8.722, 0.042, 24.598], [6.977, 2.998, 20.535], [5.446, 4.305, 20.367], [3.417, 10.445, 19.557], [10.473, 2.893, 22.589], [8.717, 0.389, 19.403], [10.426, 8.341, 20.458], [3.52, 3.091, 20.444], [10.234, 1.805, 18.936], [5.223, 1.482, 23.068], [3.473, 8.145, 22.584], [1.722, 5.291, 24.594], [5.222, 5.291, 24.596], [5.076, 5.915, 19.169], [1.722, 1.482, 23.071], [8.723, 2.851, 24.544], [9.275, 6.556, 16.649], [0.001, 6.968, 18.945], [8.718, 5.291, 24.597], [6.97, 5.618, 22.781], [1.685, 7.054, 20.958], [6.976, 8.146, 22.583], [1.722, 8.1, 24.538], [6.974, 0.37, 22.781], [1.723, 0.041, 24.596], [3.459, 8.619, 20.508], [10.471, 4.145, 24.173], [3.402, 4.603, 18.999], [5.271, 7.049, 20.926], [8.747, 6.946, 20.869], [8.724, 1.483, 23.072], [10.47, 5.618, 22.783], [0.562, 10.449, 15.362], [1.093, 2.635, 14.603], [0.552, 6.336, 16.194], [5.047, 4.039, 14.966], [3.654, 3.6, 16.91], [7.07, 5.568, 15.576], [8.113, 9.64, 12.673], [8.812, 8.801, 16.393], [8.957, 1.507, 16.389], [6.853, 7.853, 16.035], [5.069, 9.673, 15.501], [0.092, 3.994, 12.599], [7.133, 2.604, 14.717], [2.174, 9.922, 17.344], [6.18, 6.399, 13.736], [3.43, 7.198, 19.043], [5.318, 5.187, 17.288], [10.392, 3.208, 16.939], [5.748, 8.955, 13.329], [0.505, 1.048, 14.018], [0.61, 5.113, 14.928], [1.819, 2.281, 17.544], [0.792, 8.037, 16.047]]}, "structure_after_r2SCAN": {"cell_angstrom": [10.5, 10.5, 30.0], "elements": "O O O O O O Si O O O O O Si Si O O Si O O Si O O Si Si O O O Si O Si Si O O O O O Si O O O Si O O Si Si Si O Si Si Si Si Si O O Si Si O O O O O Si O O Si O O O O O O O Hf O Hf Hf O Hf Hf Hf O Hf O O O O O O O Hf Hf O Hf Hf O O O O Hf O O O Hf O O O O Hf O O O O O Hf O O O Hf Hf Hf O Hf O O O Hf Hf O O O O O O O O O O Hf Hf O O O Hf O O O Al O Th Th Th Th O O Th O O O O O O Th O Al O O O", "tags": "11011101000011110100001111110101011001101010001011111001111110011000000121112121222212212121211121221121211211122111211112222122112212222121112211111111111111111111111", "positions_angstrom": [[5.059, 1.812, 15.738], [1.503, 0.516, 12.626], [5.738, 10.232, 6.515], [8.375, 9.478, 18.645], [2.894, 4.551, 13.412], [5.128, 2.069, 13.21], [6.43, 6.566, 7.743], [3.945, 7.046, 13.132], [1.25, 0.537, 7.628], [0.655, 1.933, 5.507], [3.642, 8.702, 6.953], [6.142, 5.999, 9.265], [5.732, 2.717, 14.584], [5.015, 6.608, 10.244], [10.052, 1.355, 9.309], [5.901, 3.303, 10.958], [0.728, 7.141, 8.144], [2.283, 1.948, 9.612], [9.621, 7.134, 5.597], [8.644, 1.46, 8.482], [10.139, 5.967, 7.901], [3.02, 0.403, 5.835], [3.299, 5.758, 12.375], [7.487, 2.913, 10.831], [8.767, 5.126, 13.893], [4.438, 0.985, 10.889], [9.818, 6.322, 11.695], [2.078, 9.602, 15.823], [0.461, 9.756, 5.402], [5.49, 7.596, 12.91], [0.999, 1.764, 8.664], [4.32, 5.448, 11.142], [2.16, 6.698, 7.491], [0.804, 7.366, 9.723], [8.504, 3.943, 11.49], [4.944, 6.432, 7.028], [1.363, 0.512, 6.011], [7.793, 2.557, 9.305], [9.969, 9.985, 11.298], [7.773, 0.113, 8.256], [3.265, 0.646, 9.808], [8.379, 9.39, 6.085], [9.285, 8.671, 14.162], [7.14, 9.61, 7.142], [4.124, 10.233, 6.892], [3.674, 7.267, 7.664], [7.14, 1.401, 11.612], [10.28, 2.947, 6.492], [0.747, 7.025, 11.291], [9.426, 4.907, 12.466], [1.085, 9.893, 11.566], [8.41, 1.495, 14.951], [8.923, 4.509, 17.456], [0.056, 8.493, 7.548], [9.87, 8.713, 6.096], [5.5, 1.888, 11.67], [1.172, 8.351, 12.104], [1.91, 5.99, 11.625], [6.162, 10.358, 17.451], [3.3, 9.488, 14.789], [9.461, 1.254, 13.711], [9.252, 5.818, 6.545], [8.962, 2.128, 7.03], [5.723, 7.644, 11.271], [1.368, 4.182, 13.896], [9.746, 4.379, 5.901], [3.961, 7.389, 9.259], [6.796, 8.162, 7.806], [7.65, 5.815, 6.95], [4.055, 0.388, 8.386], [0.745, 3.134, 7.808], [2.224, 10.012, 10.341], [5.91, 6.979, 23.088], [9.232, 4.462, 20.328], [5.903, 0.781, 19.134], [9.486, 5.949, 18.873], [5.909, 3.095, 24.562], [7.752, 8.431, 20.417], [4.159, 4.391, 24.192], [2.23, 0.662, 18.849], [2.41, 3.096, 24.564], [7.661, 9.642, 24.189], [11.16, 0.612, 22.803], [7.659, 3.141, 22.607], [7.734, 1.822, 19.104], [5.912, 8.347, 24.56], [5.909, 0.287, 24.614], [4.743, 2.461, 18.701], [4.158, 3.14, 22.607], [2.357, 6.036, 19.304], [4.16, 9.641, 24.189], [9.402, 9.761, 20.946], [7.657, 4.391, 24.192], [0.657, 3.382, 20.495], [6.144, 9.724, 20.448], [10.999, 10.009, 18.785], [4.16, 0.613, 22.8], [9.443, 1.997, 21.042], [9.408, 6.977, 23.09], [11.163, 8.392, 22.603], [2.243, 9.778, 20.591], [0.731, 4.658, 18.849], [11.16, 9.639, 24.191], [2.448, 2.054, 20.636], [4.161, 5.864, 22.803], [7.638, 6.859, 18.964], [5.844, 2.027, 21.002], [2.409, 6.977, 23.087], [7.552, 10.614, 14.89], [2.335, 4.566, 20.791], [2.368, 5.716, 17.16], [9.41, 8.346, 24.561], [9.409, 0.288, 24.619], [7.662, 3.227, 20.564], [6.128, 4.516, 20.339], [4.076, 10.498, 19.356], [11.16, 3.139, 22.61], [9.376, 0.583, 19.464], [11.126, 8.605, 20.486], [4.157, 3.347, 20.477], [10.814, 2.03, 18.939], [5.911, 1.728, 23.089], [4.161, 8.39, 22.605], [2.409, 5.537, 24.615], [5.909, 5.537, 24.616], [5.725, 6.124, 19.173], [2.409, 1.727, 23.091], [9.411, 3.096, 24.564], [9.795, 6.783, 16.788], [0.668, 7.22, 18.977], [9.406, 5.537, 24.618], [7.658, 5.863, 22.802], [2.395, 7.296, 20.963], [7.663, 8.392, 22.604], [2.409, 8.346, 24.558], [7.662, 0.615, 22.802], [2.41, 0.287, 24.617], [4.129, 8.809, 20.509], [11.158, 4.391, 24.194], [4.025, 4.843, 19.045], [5.918, 7.273, 20.94], [9.425, 7.177, 20.877], [9.412, 1.729, 23.093], [11.157, 5.864, 22.804], [0.85, 10.606, 15.421], [1.304, 2.718, 14.617], [1.051, 6.521, 16.266], [5.391, 4.24, 14.942], [4.083, 3.84, 16.944], [7.39, 5.775, 15.543], [8.286, 9.716, 12.703], [9.177, 8.979, 16.39], [9.202, 1.627, 16.336], [7.227, 7.993, 16.058], [5.336, 9.857, 15.597], [0.33, 4.099, 12.662], [7.376, 2.696, 14.606], [2.781, 10.132, 17.187], [6.473, 6.609, 13.671], [4.103, 7.429, 19.016], [5.863, 5.379, 17.282], [10.726, 3.273, 16.958], [5.891, 9.116, 13.348], [0.735, 1.14, 14.018], [0.897, 5.18, 15.086], [2.322, 2.484, 17.466], [1.265, 8.21, 16.009]]}, "run_times": ["melt and quench of 2 cells with the learned potential PET-MAD, 64 runs (167 atoms): 3,600 to 5,682 s each on 4 vCPUs (AMD EPYC).", "r²SCAN relaxation, 127 runs (167 atoms): 162 to 1,112 s each on 16 vCPUs (AMD EPYC, Intel Xeon).", "HSE06 single point, 4 runs (167 atoms): 688 to 862 s each on 16 vCPUs (AMD EPYC, Intel Xeon)."]}